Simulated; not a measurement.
{"step": "CF2C(O)CC(CF3)O* → CF3C(O)CC(CF)O* + F*", "face": "θ-CuAl₂(101)", "about": "Part of a network of reactions for the thermal atomic layer deposition of CuAl2 on itself. The slab was cut from the crystal at rev-vdW-DF2's lattice (a = 6.044, c = 4.870 Å), and is 6.3 Å thick, with its lowest 42% of atoms held and Al and Cu outermost. In rev-vdW-DF2 its surface energy is 20% above that of the lowest face that was tried, (001), at chemical potentials midway between those of the film's equilibria with its two neighbouring solids. In rev-vdW-DF2's tests of this slab with Cl, CO and an adatom, a finer k-mesh than the energies' moved an energy of adsorption by up to 0.03 eV (2.5%), a wider cell (where the site was the same) by 0.01 eV (1.1%), and more held layers by 0.11 eV (10.4%), where the percentages are of those energies' mean size. By rev-vdW-DF2's static energies this ending would take up more Al even at the film's Al-poor limit, so a lone fragment here binds to a face that would probably be partly covered. The film is taken to be this form of the crystal, though it may grow in another, or be amorphous.", "method": "Plane-wave PAW DFT in our DFT code. rev-vdW-DF2 made the structures and vibrations, from starts that learned potentials proposed, and r²SCAN+rVV10, optB88-vdW and RPBE are single points on those structures. optB88-vdW is close kin to rev-vdW-DF2, so their agreement shows little, and RPBE has no dispersion, so it binds large fragments too weakly. A star marks what is adsorbed. Each fragment is alone in its cell on a clean face, where a film that grows is crowded and rough. Energies are electronic, with no zero-point energy unless they say so. The slab is Al64Cu32, with its lowest 40 atoms held, in a cell of 1.88 nm² by 22.5 Å, with a dipole correction. Its k-mesh is 2×2 shifted for structures and 2×2 shifted for energies, which are extrapolated from a Gaussian smearing of 0.2 eV. Each energy had a search for lower electronic states. rev-vdW-DF2's also tested for a magnet, and the other methods have spin only where it found one. Wavenumbers are with the slab held still, so by the reduced mass the stretch of a bond to one of its atoms is too low, by up to about half where that atom is much the lighter. Reactants and products are each at their lowest found, and apart, from runs that aren't among those timed here. Atoms count as bonded within 1.22 times the sum of their covalent radii plus 0.1 Å, and hollows of different stacking aren't told apart.", "search": "The learned potential PET-MAD began 18 scans and 40 guesses with the bonds half made, and refined the lowest, which it also tried at 24 other places. Another learned potential climbed from 32 copies of the lowest tops. DFT tried 4 of the lowest paths, and a lower one may exist. Moves between sites and conformers are taken to be faster than the step. One calculator jumped between all these structures, which is the likely cause of any warning on its trajectory's energy.", "known_errors": ["Against 15 barriers of small molecules on Ru, Rh, Ir and NiAl, derived from measurements (three are those of functionals that match molecular beams, one of them RPBE), the mean absolute error was 0.41 eV (46% of the mean size) in rev-vdW-DF2, 0.50 (55%) in r²SCAN+rVV10, 0.35 (39%) in optB88-vdW and 0.16 (18%) in RPBE. On average rev-vdW-DF2 put the 7 from the gas 0.56 eV (77%) too low, the 5 splittings on the surface 0.29 eV (31%) too low and the 3 recombinations 0.28 eV (22%) too high. In rev-vdW-DF2, 29 differences between them of over 0.2 eV (0.87 on average) were 58% off, and 86% had the right sign. So rev-vdW-DF2 missed our pass mark (0.2 eV and 25%, with differences under 50% off and 85% right in sign). RPBE met it. Trends between faces are barely tested. No measured case had a halogen, a precursor or a large ligand, or was on Mo or a silicide.", "A random 162 steps were searched again on PET-MAD alone, about three times as hard and from another seed. In rev-vdW-DF2 its top was over 0.1 eV lower (about 14% of a typical barrier) in 24, and that much higher in 11. Only 10 of the lower ones were converged saddles that lead to the products, and those were at most 0.5 eV lower.", "As a test of the program alone, VASP made r²SCAN+rVV10 single points on the same structures for 1099 steps of smaller fragments without spin. Its barriers differed from our DFT code's by a mean 0.004 eV (0.6% of their mean size), and by at most 0.03."], "outcome": "The top is a saddle that was converged on DFT's forces, with a negative curvature along its mode. DFT relaxations from its two sides gave the structures before and after it. Those could stop at 0.05 eV/Å, so either may be a shelf and no true minimum.", "top_above_the_reactants_eV": {"rev-vdW-DF2": 0.51, "r²SCAN+rVV10": 0.5, "optB88-vdW": 0.54, "RPBE": 0.59, "range": "0.09 eV, 17% of their mean size (0.04 eV without RPBE)"}, "reaction_energy_eV": {"rev-vdW-DF2": -1.39, "r²SCAN+rVV10": -1.42, "optB88-vdW": -1.52, "RPBE": -1.21, "range": "0.31 eV, 22% of their mean size (0.13 eV without RPBE)", "signs": "agree"}, "rates": {"about": "By transition-state theory, at kT/h over the highest in free energy of the top and the two sides, with no tunnelling, diffusion or count of equivalent paths. Where two fragments meet, a constant is per site, and is to be multiplied by both coverages. The adsorbate's atoms vibrate harmonically on a rigid slab, with imaginary modes and those under 50 cm⁻¹ raised to that, which understates the entropy of what is loosely bound.", "°C": [200, 300, 400], "forward": {"rev-vdW-DF2_zero_point_change_to_the_top_eV": -0.06, "rev-vdW-DF2_prefactor_over_the_top_at_300_°C_per_s": "4.2e+12", "log10_rate_constant_per_s": {"rev-vdW-DF2": [7.8, 8.7, 9.3], "r²SCAN+rVV10": [7.8, 8.7, 9.3], "optB88-vdW": [7.4, 8.4, 9.0], "RPBE": [6.8, 7.9, 8.6], "range": [1.0, 0.8, 0.7], "range_without_RPBE": [0.4, 0.3, 0.3]}}, "backward": {"rev-vdW-DF2_zero_point_change_to_the_top_eV": -0.02, "rev-vdW-DF2_prefactor_over_the_top_at_300_°C_per_s": "1.7e+12", "log10_rate_constant_per_s": {"rev-vdW-DF2": [-7.7, -4.2, -1.8], "r²SCAN+rVV10": [-8.1, -4.5, -2.0], "optB88-vdW": [-9.6, -5.8, -3.1], "RPBE": [-6.8, -3.5, -1.1], "range": [2.8, 2.3, 2.0], "range_without_RPBE": [1.9, 1.6, 1.3]}}}, "in_rev-vdW-DF2": {"apart": {"CF2C(O)CC(CF3)O*": "O to 1 Al (×2); C to 1 Al and 1 Cu; C to 1 Al", "F*": "F to 1 Al", "CF3C(O)CC(CF)O*": "O to 1 Al (×2); C to 1 Al; F to 1 Al; C to 1 Al and 1 Cu"}, "along_the_path": {"before": {"eV_against_the_top_on_the_structures_mesh": -0.18, "parting_C10–F11_Å": 1.38, "bonded": "O to 1 Al (×2); C to 1 Al and 1 Cu; C to 1 Cu"}, "top": {"eV_against_the_top_on_the_structures_mesh": 0.0, "parting_C10–F11_Å": 1.69, "bonded": "O to 1 Al (×2); C to 1 Al and 1 Cu; C to 1 Cu; F to 1 Al"}, "after": {"eV_against_the_top_on_the_structures_mesh": -1.64, "parting_C10–F11_Å": 3.67, "bonded": "O to 1 Al (×2); C to 1 Al; C to 1 Al and 1 Cu (×2); F to 1 Al (×2)"}}, "at_the_top": {"bonds_to_the_slab_Å": {"O1–Al(s)": [1.84], "C3–Al(s)": [2.18], "C3–Cu(s)": [2.2], "O5–Al(s)": [1.8], "C10–Cu(s)": [1.98], "F11–Al(s)": [1.92]}, "own_bonds_Å": {"O1–C2": 1.32, "C2–C3": 1.43, "C3–C4": 1.39, "C4–O5": 1.32, "C4–C6": 1.53, "C6–F7": 1.35, "C6–F8": 1.36, "C6–F9": 1.35, "C2–C10": 1.49, "C10–F11": 1.69, "C10–F12": 1.34}, "bader_charge_e": -2.59, "bader_charges_e": {"O1": -1.3, "C2": 0.66, "C3": -0.52, "C4": 0.69, "O5": -1.33, "C6": 1.76, "F7": -0.62, "F8": -0.61, "F9": -0.63, "C10": 0.65, "F11": -0.72, "F12": -0.62}, "work_function_eV": {"clean": 4.58, "with_it": 4.91}, "d_band_centre_of_the_bonded_atoms_when_clean_eV": -3.3, "largest_move_of_a_slab_atom_Å": 0.88, "wavenumbers_cm-1": "186i 36 53 81 92 111 117 153 181 191 256 267 290 321 339 359 412 486 501 503 524 566 603 653 673 692 775 908 1064 1073 1113 1139 1188 1236 1301 1468", "structure_Å": "O1 0.00 0.00 1.43; C2 0.40 -1.26 1.50; C3 1.72 -1.65 1.13; C4 2.48 -2.57 1.84; O5 3.57 -3.16 1.39; C6 2.24 -2.95 3.30; F7 2.10 -4.29 3.43; F8 3.30 -2.58 4.05; F9 1.14 -2.36 3.83; C10 -0.79 -2.16 1.49; F11 -0.23 -3.76 1.61; F12 -1.57 -2.10 2.58; Al(s) -1.07 0.52 0.04; Al(s) 1.11 -2.02 -0.93; Cu(s) 2.99 -0.49 -0.24; Al(s) 4.33 -2.69 -0.18; Cu(s) -1.58 -2.16 -0.32; Al(s) -1.01 -4.58 0.05"}}, "notes": ["Whatever has over nine atoms other than H is in a wider cell than the rest. Each energy is taken against its own cell's clean slab."], "notes_on_the_results": {"doubts": ["The top moves an atom of the slab by 0.88 Å, so it doesn't simply lie on the face as that was cut."]}, "run_times": ["a search for a fragment's poses with the learned potential PET-MAD (108 atoms): 1,273 s on 16 vCPUs (AMD EPYC).", "a search for a step's saddles with the learned potential PET-MAD (108 atoms): 1,809 s on 16 vCPUs (AMD EPYC).", "rev-vdW-DF2 search for a saddle and its ends in our DFT code, with the learned potential PET-MAD choosing the steps, 2 runs (108 atoms): 1,455 to 2,445 s each on 16 vCPUs (AMD EPYC, Intel Xeon).", "rev-vdW-DF2 relaxation of a slab in our DFT code (96 atoms): 142 s on 16 vCPUs (Intel Xeon).", "rev-vdW-DF2 single point on a slab in our DFT code, with a search for lower electronic states, 3 runs (96 to 108 atoms): 22 to 358 s each on 16 vCPUs (AMD EPYC, Intel Xeon).", "r²SCAN+rVV10 single point on a slab in our DFT code, with a search for lower electronic states, 2 runs (96 to 108 atoms): 81 to 109 s each on 16 vCPUs (AMD EPYC).", "optB88-vdW single point on a slab in our DFT code, with a search for lower electronic states, 2 runs (96 to 108 atoms): 49 to 64 s each on 16 vCPUs (AMD EPYC, Intel Xeon).", "RPBE single point on a slab in our DFT code, with a search for lower electronic states, 2 runs (96 to 108 atoms): 20 to 82 s each on 16 vCPUs (AMD EPYC, Intel Xeon).", "searches for saddles and their ends with a learned potential, and not DFT (108 atoms): 31 s on one shared H100.", "rev-vdW-DF2 force constants of an adsorbate by finite differences in our DFT code, 2 runs (108 atoms): 1,311 to 2,468 s each on 16 vCPUs (Intel Xeon)."]}